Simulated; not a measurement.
{"formula": "AgMg4(AsO4)3", "space_group": "I-42d", "property": "refractive index and optical absorption", "method": {"name": "r²SCAN by independent particles, moved to HSE06's gap, without excitons, local fields, phonons or spin–orbit coupling", "program": "dft", "known_error": "In our tests on 54 crystals with direct gaps over 1.2 eV, it missed the refractive index measured below the gap by 3% on average, while Abbe numbers were about a quarter too high, and absorption near the edge was often only half the measured."}, "notes": ["The onsets share the error of HSE06's gap. In our tests on 80 compounds of Cu or Ag, HSE06 missed the measured gap by 0.35 eV on average, and was usually too narrow.", "The remaining notes are on the crystal's structure and ground state.", "r²SCAN puts Cu's and Ag's filled d levels too high, so such a compound's gap is typically 0.8 to 1.5 eV too narrow, and can close."], "caution": "Some of these results are doubtful; see the notes after them.", "structure": {"cell": {"a": 6.813, "c": 19.459}, "sites": [["Ag", "4a", 0, 0, 0], ["Mg", "8c", 0, 0, 0.2704], ["Mg", "8d", 0.2583, 0.25, 0.125], ["As", "4b", 0, 0, 0.5], ["As", "8d", 0.841, 0.25, 0.125], ["O", "16e", 0.0055, 0.1977, 0.1887], ["O", "16e", 0.0479, 0.2162, 0.3503], ["O", "16e", 0.0617, 0.2064, 0.5432]], "relaxed_in": "r²SCAN", "starting_structure": "a guess, made by putting other elements into another crystal's structure, and relaxing or resizing it with learned potentials"}, "values": {"refractive_index_at_long_wavelengths": 1.76, "electronic_permittivity": 3.08, "refractive_index_at_589_nm": 1.78, "refractive_index_at_589_nm_by_polarisation": {"across c": 1.79, "along c": 1.75}, "birefringence_at_long_wavelengths": 0.034, "birefringence_at_589_nm": 0.036, "abbe_number": 53, "onset_of_direct_absorption_at_1_per_μm_eV": 5.04, "onset_above_band_gap_eV": 1.11, "onset_of_direct_absorption_at_10_per_μm_eV": 6.08, "direct_absorption_at_589_nm_per_μm": 0, "efficiency_of_an_ideal_solar_cell_0.5_μm_thick_by_direct_absorption_percent": 0.0}, "ground_state": {"method": "r²SCAN", "program": "dft", "energy_above_hull_meV_per_atom": 0, "magnetic_order": "none"}, "notes_on_the_results": {"notes": ["Every transition is moved up by 1.31 eV, which makes the least direct gap 4.05 eV, as in HSE06. The band gap in HSE06 is 3.93 eV, and without phonons nothing is absorbed between the two.", "The transition across r²SCAN's least direct gap, at Γ, is forbidden or nearly so: its Kane energy 2|p|²/m is under 0.01 eV. The first transition at that point whose mean Kane energy is 1 eV or more lies 1.52 eV higher.", "Direct absorption that is under 1 per μm, but can still matter in a thick piece, begins at the least direct gap of 4.05 eV.", "Some polarisation reaches 1 per μm at 4.94 eV, and at 5.35 eV all of them do, a spread of 0.41 eV. By axis, it is first reached at 4.94 eV across c and 5.35 eV along c.", "Spin–orbit coupling, which is left out, narrows the band gap by 0.05 eV, and may move the onsets by as much."]}, "run_times": {"this_property": ["HSE06 single point with band energies (40 atoms, 32 k-points, bands at 3 k-points): 85 s on 16 vCPUs (AMD EPYC).", "r²SCAN single point with independent-particle optics (40 atoms, 32 k-points, 281 bands, k·p interpolation between the k-points): 2.1 min on 4 vCPUs (AMD EPYC).", "r²SCAN single point with independent-particle optics (40 atoms, 32 k-points, 1 k-point for the optics, 59 empty bands): 52 s on 4 vCPUs (AMD EPYC).", "Together these used 35 vCPU-minutes."]}}